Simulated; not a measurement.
{"formula": "HfO2", "space_group": "P2_1/c", "property": "point defect", "of": {"defect": "Ag on Hf's site"}, "method": {"name": "DD-RSH-CAM supercell at one k-point, with the atoms relaxed from where r²SCAN left them after a search in PBEsol, and corrected for its size, with r²SCAN's changes of energy in a larger supercell of 144 atoms", "program": "VASP 6.6.1, with our DFT code for the band gap and the permittivities, and pydefect 0.10.1 for the correction", "known_error": "Only four levels of V to Ni in semiconductors were checked, which were 0.5 eV from measured ones on average and up to 1.2; those tests had no larger supercell, no relaxation in the hybrid and no 4d or 5d guest. This method failed a later check on impurities of many sorts, though it would have passed without the cases in Ge. It missed 6 of 24 measured levels, and we allowed at most a fifth. With each missed one put at a band edge, it was off by 19% of the gap on average, and a guess of mid-gap by 28%. That leaves out 82 more, which it hadn't settled or hadn't been run for. Of the 17 in hosts other than Ge it missed 3, and was off by 14%, against that guess's 25%."}, "notes": ["Charges from +1 to −3 were calculated, in a supercell of 72 atoms whose images lie 9.5 Å apart. There, at one mean-value k-point, away from Γ, VASP relaxed 53 defect structures with PBEsol, and then, with r²SCAN, the best at each charge that the defect held. A relaxation stops, often at its first step in the second functional, once it is predicted to gain under 4 meV more in the first or 8 meV in the second, and that gain is counted. One that runs out of steps may have up to 50 meV left. The size correction (after Kumagai and Oba) uses a static permittivity of 15 to 20 by axis.", "VASP then relaxed the perfect cell and five of the defect's structures in DD-RSH-CAM, on the same lattice. The perfect cell's atoms moved by up to 0.05 Å, which gained 0.12 eV, and the defect's structures were given the same moves beforehand. The valence-band top is the perfect cell's highest level, moved by r²SCAN's step from its k-point to the true top. The gap of 6.87 eV is DD-RSH-CAM's by our DFT code on r²SCAN's structure, plus the 0.10 eV by which relaxing widened it at the cell's k-point. These values leave out spin–orbit coupling, which hardly changes the ground state's gap. DD-RSH-CAM's share of exact exchange falls from 100% at short range to 22% at long range, which is the inverse of the crystal's electronic permittivity, and is half way between at 0.3 Å. Where a band edge is made of d levels whose shell isn't full, DD-RSH-CAM's gap can be far too wide: by 1 to 3 eV in the monoxides from MnO to NiO (Liu et al., 2020, J. Phys.: Condens. Matter 32, 015502). In our tests it is 0.7 eV too wide in TiO₂, whose shell is empty, and in LiCoO₂, whose cobalt has no moment, it is 6.5 eV where HSE06 gives 4.2.", "Where Ag has a partly filled d or f shell, its levels are less sure, since its starting structures and spins come from semilocal functionals, and a hybrid too can misplace such a shell.", "Each charge's spin was chosen at a k-point that splits degenerate levels, and in PBEsol unless another came close there, so a higher one may be the true one. Only the nearest neighbours are listed, so longer bonds may be left out.", "The remaining notes are on the crystal's structure and ground state.", "The gap in r²SCAN is typically 20 to 30% too narrow, by our tests."], "structure": {"cell": {"a": 5.115, "b": 5.181, "c": 5.296, "beta": 99.48}, "sites": [["Hf", "4e", 0.2238, 0.0419, 0.2918], ["O", "4e", 0.0519, 0.7424, 0.5216], ["O", "4e", 0.4302, 0.1667, 0.6556]], "relaxed_in": "r²SCAN", "starting_structure": "a measured one from the Crystallography Open Database"}, "values": {"host_band_gap_eV": 6.87, "stable_charges": [1, 0, -1, -2, -3], "transition_levels": [{"charges": "+1/0", "above_valence_band_eV": 0.62, "below_conduction_band_eV": 6.25}, {"charges": "0/-1", "above_valence_band_eV": 1.56, "below_conduction_band_eV": 5.31}, {"charges": "-1/-2", "above_valence_band_eV": 2.31, "below_conduction_band_eV": 4.56}, {"charges": "-2/-3", "above_valence_band_eV": 3.37, "below_conduction_band_eV": 3.5}], "capture_of_a_carrier": {"charge_before": -2, "captures": "electron", "zero_phonon_line_eV": 3.5, "relaxation_energy_eV": 1.35, "mean_phonon_energy_meV": 65, "huang_rhys_factor": 20.6, "classical_barrier_to_nonradiative_capture_eV": 0.86, "emission_peak_if_radiative_eV": 2.16, "emission_width_at_300_K_eV": 0.76}}, "ground_state": {"method": "r²SCAN", "program": "our DFT code", "energy_above_hull_meV_per_atom": 0, "magnetic_order": "none"}, "notes_on_the_results": {"notes": ["With r²SCAN, VASP also relaxed the states that are stable or nearly so in a larger supercell, of 144 atoms whose images lie 12.4 Å apart, and corrected them likewise. That changed their energies by +0.05 eV at +1, +0.05 eV at 0, +0.03 eV at −1, 0.00 eV at −2 and −0.03 eV at −3. DD-RSH-CAM wasn't run in that cell, and its energies at those charges are given the same changes.", "As the Fermi level rises through the gap, the defect's charge goes from +1 to 0, then −1, then −2, then −3. (+1/0) lies 0.62 eV above the valence-band top and 6.25 eV below the conduction-band bottom. (0/−1) lies 1.56 eV above the valence-band top and 5.31 eV below the conduction-band bottom. (−1/−2) lies 2.31 eV above the valence-band top and 4.56 eV below the conduction-band bottom. (−2/−3) lies 3.37 eV above the valence-band top and 3.50 eV below the conduction-band bottom.", "Counting from the valence-band top, the study from r²SCAN's energies, in HSE06's gap of 5.7 eV, has (+1/0) at 0.85 eV; (0/−1) at 1.11 eV; (−1/−2) at 2.19 eV; (−2/−3) at 3.02 eV. That puts (+1/0) 4.84 eV, (0/−1) 4.58 eV, (−1/−2) 3.50 eV and (−2/−3) 2.67 eV below HSE06's conduction-band bottom.", "At a charge of −3, it has 7 O at 2.27 to 2.51 Å, where Hf had 7 O at 2.04 to 2.26 Å. At a charge of −2, with one unpaired electron and 52% of the atoms' spin on one Ag, it has 4 O at 2.07 to 2.23 Å, where Hf had 7 O at 2.04 to 2.26 Å (of which 3 O are now 2.66 to 2.78 Å away), and lies 0.5 Å off the site. At a charge of −1, it has 4 O at 1.93 to 2.01 Å, where Hf had 7 O at 2.04 to 2.26 Å (of which 3 O are now 2.85 to 3.00 Å away), and lies 0.7 Å off the site. At a charge of 0, with one unpaired electron and 70% of the atoms' spin on one O, it has 5 O at 1.96 to 2.41 Å, where Hf had 7 O at 2.04 to 2.26 Å (of which 2 O are now 2.42 to 2.81 Å away), and lies 0.3 Å off the site. At a charge of +1, it has 6 O at 1.94 to 2.14 Å, where Hf had 7 O at 2.04 to 2.26 Å (of which 1 O is now 2.84 Å away), and lies 0.3 Å off the site.", "The defect's own relaxation in DD-RSH-CAM gained 0.10 eV at +1, 0.31 eV at 0, 0.05 eV at −1, 0.02 eV at −2 and 0.04 eV at −3.", "At a charge of −2 the defect can capture an electron from the conduction-band bottom, which frees 3.50 eV. The atoms then move, by 4.8 amu^½ Å in mass-weighted distance, and give 1.35 eV to phonons, so the emission peaks at 2.16 eV. Of that relaxation, 0.33 eV is the correction for the cell's size, mostly for the ions' polarisation beyond it. The motion and its forces are only those within the cell. By the forces that set off that motion, the phonons' mean energy is 65 meV, and so the Huang–Rhys factor is 21. That makes the band 0.70 eV wide at half its height in the cold, and 0.76 eV at 300 K. The two states' parabolas cross 0.86 eV up, which is the classical barrier to capture without light. Any error in DD-RSH-CAM's gap passes into these energies. Stiff modes rule the phonons' mean energy, so the Huang–Rhys factor is a lower bound. This isn't the light of a transition within Ag's own d or f shells, which wasn't calculated. This hybrid's light wasn't checked against measurement.", "The functionals r²SCAN, HSE06 and DD-RSH-CAM agree that this defect can turn positive (a donor level) or negative (an acceptor level), and that it is stable at a charge of +1, 0, −1, −2 and −3. A level counts here however deep it is, and needn't dope the crystal. Of the levels that can be compared, (0/−1) differs most: r²SCAN, HSE06 and DD-RSH-CAM put it 19%, 14% and 23% of the way up their gaps, and differ by 9% of the gap. These results aren't independent: each hybrid starts from r²SCAN's structures and spins and tries no other charge, and r²SCAN takes HSE06's band edges.", "Across a series of dopants on Hf's site in this crystal, r²SCAN and HSE06 agree on the trend of the levels that both give as values. Among 7 dopants, 18 pairs of those levels have the same charges and lie at least 5% of the gap apart in some functional, and both put 18 of these pairs in the same order. That leaves out any level that one of them doesn't settle, on which they may agree less. On whether a dopant can turn positive, negative, both or neither anywhere in the gap, they agree for 7 of the 7 whose stable charges both give. DD-RSH-CAM has too few of those levels to be compared."]}, "run_times": {"this_property": ["Our DFT code, r²SCAN DFPT permittivity and Born charges with their ground state (12 atoms, 72 k-points, further k-points of its own for the field's response): 16 s on 4 vCPUs (AMD EPYC 9R45).", "Our DFT code, RPA@r²SCAN dielectric matrix at one q-point with its ground state (12 atoms, 4 k-points, 1,243 empty bands, 150 eV screening cutoff): 13 s on 16 vCPUs (AMD EPYC).", "Our DFT code, DD-RSH-CAM single point (12 atoms, 40 k-points): 39 s on 16 vCPUs (AMD EPYC).", "Our DFT code, DD-RSH-CAM's screened stand-in single point with band energies (12 atoms, 40 k-points, bands at 5 k-points): 72 s on 16 vCPUs (AMD EPYC).", "Our DFT code, r²SCAN single point (12 atoms, 72 k-points): 15 s on 4 vCPUs (Intel Xeon).", "Our DFT code, HSE06 single point with band energies (12 atoms, 40 k-points, bands at 5 k-points): 63 s on 16 vCPUs (Intel Xeon).", "Our DFT code, r²SCAN single point with band energies (12 atoms, 126 k-points, bands at 4 k-points): 15 s on 4 vCPUs (Intel Xeon).", "Our DFT code, r²SCAN DFPT Γ-point phonons, permittivity and Born charges with their ground state (12 atoms, 72 k-points, further k-points of its own for the field's response): 29 s on 16 vCPUs (Intel Xeon).", "pydefect, finite-size charge corrections, 65 runs: 2 to 3 s each on 4 vCPUs, summing to 2.4 min.", "Its runs, timed or not, include those on the perfect crystal, and the semilocal search for the defect's structures."]}}